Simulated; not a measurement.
{"formula": "Na3IBr2", "space_group": "Immm", "property": "refractive index and optical absorption", "method": {"name": "r²SCAN+rVV10 by independent particles, moved to HSE06's gap, without excitons, local fields, phonons or spin–orbit coupling", "program": "dft", "known_error": "In our tests on 54 crystals with direct gaps over 1.2 eV, it missed the refractive index measured below the gap by 3% on average, while Abbe numbers were about a quarter too high, and absorption near the edge was often only half the measured."}, "notes": ["If p, d or f levels of I form a band edge, spin–orbit coupling mixes them, which can shrink the spread between polarisations.", "The onsets rest on HSE06's gap, which is too narrow in such halides, and leave out excitons, which lower a real edge and so take back part of that error. In our tests on five, that gap lay from 1.5 eV under the measured edge of absorption to 0.3 above it.", "The remaining notes are on the crystal's structure and ground state.", "The gap of a halide in r²SCAN+rVV10 is typically 25 to 35% too narrow, by our tests.", "With spin–orbit coupling a gap in r²SCAN+rVV10 is usually too narrow, so it needn't be nearer the real one than the gap without."], "caution": "Some of these results are doubtful; see the notes after them.", "structure": {"cell": {"a": 4.29, "b": 6.098, "c": 12.873}, "sites": [["Na", "2a", 0, 0, 0], ["Na", "4i", 0, 0, 0.3204], ["I", "2d", 0.5, 0, 0.5], ["Br", "4j", 0.5, 0, 0.1656]], "relaxed_in": "r²SCAN+rVV10", "starting_structure": "a calculated one from the Alexandria database"}, "values": {"refractive_index_at_long_wavelengths": 1.75, "electronic_permittivity": 3.07, "refractive_index_at_589_nm": 1.79, "birefringence_at_long_wavelengths": 0.001, "birefringence_at_589_nm": 0.002, "abbe_number": 31, "onset_of_direct_absorption_at_1_per_μm_eV": 5.02, "onset_above_band_gap_eV": 0.27, "onset_of_direct_absorption_at_10_per_μm_eV": 5.98, "direct_absorption_at_589_nm_per_μm": 0, "efficiency_of_an_ideal_solar_cell_0.5_μm_thick_by_direct_absorption_percent": 0.0}, "ground_state": {"method": "r²SCAN+rVV10", "program": "dft", "energy_above_hull_meV_per_atom": 13, "magnetic_order": "none"}, "notes_on_the_results": {"notes": ["Every transition is moved up by 0.40 eV, which makes the least direct gap 4.77 eV, as in HSE06. That is also its band gap, to within 0.02 eV.", "The transition across r²SCAN+rVV10's least direct gap, at Γ, is allowed: its Kane energy 2|p|²/m is 1.90 eV, as a mean over polarisations (5.7 along a, 0.00 along b and 0.00 along c).", "Some polarisation reaches 1 per μm at 4.80 eV, and at 5.15 eV all of them do, a spread of 0.35 eV. By axis, it is first reached at 4.80 eV along a, 5.13 eV along b and 5.15 eV along c.", "Up to 12 eV, the mean ε₂, smoothed by 0.1 eV, has peaks of 6.4 at 8.1 eV and 5.0 at 10.4 eV.", "Spin–orbit coupling, which is left out, narrows the least direct gap by 0.19 eV, and may move the onsets by as much."]}, "run_times": {"this_property": ["HSE06 single point with band energies (6 atoms, 36 k-points, bands at 1 k-point): 15 s on 16 vCPUs (Intel Xeon).", "r²SCAN+rVV10 single point with independent-particle optics (6 atoms, 120 k-points, 60-point k-mesh for the optics, 60 bands, k·p interpolation between the k-points): 45 s on 4 vCPUs (Intel Xeon).", "r²SCAN+rVV10 single point with independent-particle optics (6 atoms, 120 k-points, 1 k-point for the optics, 16 empty bands): 23 s on 4 vCPUs (Intel Xeon).", "Together these used 8.5 vCPU-minutes."]}}